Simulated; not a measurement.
{"formula": "BaGe2O5", "space_group": "Cmce", "property": "electric field gradients and quadrupole couplings", "method": {"name": "r²SCAN", "program": "dft", "known_error": "In our tests on 74 crystals, 83 quadrupole couplings of various elements lay typically 10% from the measured ones, and within 25% four times in five, though small ones can be far off."}, "notes": ["The gradients are for atoms at rest. Vzz is the tensor's principal value of largest size. A coupling is the size of eQVzz/h, for the isotope's tabulated quadrupole moment Q (Stone, IAEA, INDC(NDS)-0833, 2021). A site's number counts its element's sites in the structure's order.", "The remaining notes are on the crystal's structure and ground state.", "The measured crystal that matches it was made under high pressure, and may be only metastable at normal pressure.", "The gap in r²SCAN is typically 20 to 30% too narrow, by our tests."], "caution": "Some of these results are doubtful; see the notes after them.", "structure": {"cell": {"a": 5.546, "b": 9.874, "c": 14.358}, "sites": [["Ba", "8f", 0, 0.1627, 0.0807], ["Ge", "8f", 0, -0.0043, 0.3591], ["Ge", "8f", 0, 0.1723, 0.8176], ["O", "8e", 0.25, 0.2535, 0.25], ["O", "8f", 0, -0.0057, 0.2386], ["O", "8f", 0, 0.1674, 0.3989], ["O", "16g", 0.2437, 0.0905, 0.9063]], "relaxed_in": "r²SCAN", "starting_structure": "a measured one from the Crystallography Open Database"}, "values": {"sites": {"Ba": {"Vzz_1e21_V_per_m2": 4.3, "asymmetry": 0.43, "isotope": "137Ba", "quadrupole_coupling_size_MHz": 24.6, "highest_NQR_line_MHz": 12.6}, "Ge1": {"Vzz_1e21_V_per_m2": -2.94, "asymmetry": 0.19, "isotope": "73Ge", "quadrupole_coupling_size_MHz": 13.9, "highest_NQR_line_MHz": 2.32}, "Ge2": {"Vzz_1e21_V_per_m2": 4.05, "asymmetry": 0.27, "isotope": "73Ge", "quadrupole_coupling_size_MHz": 19.2, "highest_NQR_line_MHz": 3.18}, "O1": {"Vzz_1e21_V_per_m2": 11.5, "asymmetry": 0.12, "Vzz_axis": "at 23° to its shortest bond (to Ge)", "isotope": "17O", "quadrupole_coupling_size_MHz": 7.12, "highest_NQR_line_MHz": 2.13}, "O2": {"Vzz_1e21_V_per_m2": -11.1, "asymmetry": 0.97, "isotope": "17O", "quadrupole_coupling_size_MHz": 6.86, "highest_NQR_line_MHz": 1.82}, "O3": {"Vzz_1e21_V_per_m2": 11.4, "asymmetry": 0.38, "Vzz_axis": "along b", "isotope": "17O", "quadrupole_coupling_size_MHz": 7.03, "highest_NQR_line_MHz": 2.05}, "O4": {"Vzz_1e21_V_per_m2": 10.7, "asymmetry": 0.41, "Vzz_axis": "at 18° to its shortest bond (to Ge)", "isotope": "17O", "quadrupole_coupling_size_MHz": 6.62, "highest_NQR_line_MHz": 1.93}}}, "ground_state": {"method": "r²SCAN", "program": "dft", "energy_above_hull_meV_per_atom": 29, "magnetic_order": "none"}, "notes_on_the_results": {"notes": ["By Löwdin's projections, O1's p orbital along the axis of Vzz holds 1.49 electrons, and the two across it 1.78 each on average; O2's p orbital along the axis of Vzz holds 1.85 electrons, and the two across it 1.59 each on average; O3's p orbital along the axis of Vzz holds 1.49 electrons, and the two across it 1.76 each on average. These counts move charge from anions to cations, so they compare only between sites with like neighbours, and to about 0.03 electron. They can explain a change of tens of percent in a gradient, but no smaller one.", "Where the asymmetry is near 1, Vzz's sign and axis say little."]}, "run_times": {"this_property": ["r²SCAN single point with electric field gradients (32 atoms, 147 k-points): 9 s on 16 vCPUs (AMD EPYC).", "r²SCAN single point (32 atoms, 147 k-points): 28 s on 16 vCPUs (Intel Xeon).", "Together these used 9.9 vCPU-minutes."]}}